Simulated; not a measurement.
{"formula": "GdTl3", "space_group": "Pm-3m", "property": "surface energy and work function", "of": {"face": "(1 1 1)", "termination": "GdTl3, with GdTl3 at 2.74 Å beneath it as cut"}, "method": {"name": "r²SCAN on a slab", "program": "dft", "known_error": "In our r²SCAN tests on four faces of Fe and Ni, work functions were 0.25 to 1.0 eV too low, and Fe's mean surface energy matched measurement; other magnets' are untested."}, "notes": ["The slab was started in the crystal's magnetic order, and no other was tried at the face.", "The surface stress is rough: in our test on one face of a metal, it went from 0.8 to 1.9 N/m with the mesh and the thickness.", "The moments are sizes, for each element's outermost atoms, however deep those lie. Each is within a sphere whose radius is about 0.4 of its atom's shortest bond, so a change in that bond at the face changes the value by that alone.", "The cut breaks 15.4 Gd–Tl (3.36 Å) and 15.4 Tl–Tl (3.36 Å) bonds per nm², for the two new faces together.", "The slab is bare and stoichiometric. A learned potential (PET-OMat, with Tb for Gd) chose its cut and starting positions, from which r²SCAN relaxed it. A reconstruction may have been missed, and no other thickness was tried.", "The values leave out spin–orbit coupling.", "The remaining notes are on the crystal's structure and ground state.", "r²SCAN can choose the wrong magnetic order in a metal."], "values": {"surface_energy_J_per_m2": 0.61, "work_function_eV": 3.77, "tensile_surface_stress_averaged_over_directions_N_per_m": 1.5, "outer_atoms_move_out_from_slab_middle_A": {"Tl": 0.2, "Gd": -0.14}, "moment_within_spheres_of_topmost_atoms_μB": {"Gd": 7.27}, "their_moment_within_spheres_in_the_crystal_μB": {"Gd": 7.23}}, "structure": {"cell": {"a": 4.749}, "sites": [["Gd", "1a", 0, 0, 0], ["Tl", "3c", 0, 0.5, 0.5]], "relaxed_in": "r²SCAN", "starting_structure": "a measured one from the Crystallography Open Database", "slab": {"atoms": 32, "thickness_A": 11.0, "surface_cell": {"a": 6.72, "b": 11.63, "gamma": 90.0}}}, "ground_state": {"method": "r²SCAN", "program": "dft", "energy_above_hull_meV_per_atom": 0, "magnetic_order": "antiferromagnetic"}, "run_times": {"this_property": ["The learned potential PET-OMat, first guess at the structure, which DFT may not use (8 atoms): 6 s on 4 vCPUs (Intel Xeon).", "The learned potential PET-OMat, screening and relaxations of candidate slabs, 3 runs (at most 96 atoms): from 29 s (1 face) to 73 s (9 faces) on 16 vCPUs, summing to 2.3 min.", "r²SCAN relaxation in a fixed cell, 4 runs (spin-polarised, cell with vacuum): from 59 s (16 atoms, 48 k-points, 5 steps) to 4.0 min (32 atoms, 24 k-points, 5 steps) on 16 vCPUs (Intel Xeon), summing to 7.5 min.", "r²SCAN single point, 8 runs (spin-polarised): from 18 s (8 atoms, 1,134 k-points) to 2.8 min (32 atoms, 54 k-points, cell with vacuum) on 16 vCPUs (Intel Xeon), summing to 9.0 min.", "Together these used 5.0 vCPU-hours.", "These runs were for 4 cuts of its faces together."]}}